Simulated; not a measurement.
{"formula": "YNb2O5N", "space_group": "P1", "property": "orbital make-up of the electronic states", "method": {"name": "r²SCAN, with Löwdin's projections of the states", "program": "our DFT code", "known_error": "In our tests on 61 crystals, our DFT code and VASP agreed within 0.05 eV on a centre and 1 point on a share nine times in ten, but another choice of orbitals often changes a share by 10 to 60% of itself, and typically moves a centre by 0.1 eV, or by 0.3 for an early metal's d and 0.7 for a metal's p."}, "notes": ["Our DFT code projects the states on free atoms' orbitals, made orthogonal by Löwdin's method, and our own script averages over energy, so counts and shares are approximate.", "A shell's centre is the mean energy of the middle 80% of its filled states, over all its element's atoms, and its marks are the means around their 10% and 90% points. Its count includes its share of the bonds, so a formally empty shell has one too.", "What a shell has below the lowest energy that is counted, as in the 2s bands of N, O and F, is left out, so its count can be short.", "Energies are from the valence-band top, and states are counted down to −12 eV. A shell may have gaps between its marks, so its centre is a mean and needn't be a level. Weight in a distant band can pull a mark far out, and the centre too.", "The shares of the highest filled and the lowest empty state are means over any states that are degenerate with them. Those within 0.3 eV can differ, since a flatter band nearby can outweigh that state.", "The rest of the states lies in shells that aren't named, such as most elements' outer s, or in no orbital, as between the atoms. Most metals' empty p shells aren't projected on, so their neighbours' counts and shares take in part of that weight.", "The d shell of Y is wide enough to take in part of the neighbours' states, so its weight in the filled states can be too high.", "The remaining notes are on the crystal's structure and ground state.", "The gap in r²SCAN is typically 20 to 30% too narrow, by our tests."], "caution": "The crystal's structure or ground state is in some doubt; see the notes after the results.", "structure": {"cell": {"a": 5.251, "b": 5.645, "c": 14.878, "alpha": 89.76, "beta": 89.96, "gamma": 89.88}, "sites": [["Y", "1a", 0, 0, 0], ["Y", "1a", 0.0018, 0.4835, 0.4996], ["Y", "1a", 0.5002, 0.4682, 0.0007], ["Y", "1a", 0.5061, 0.9551, 0.5001], ["Nb", "1a", 0.0686, 0.0326, 0.6647], ["Nb", "1a", 0.069, 0.5407, 0.831], ["Nb", "1a", 0.4384, 0.4165, 0.3318], ["Nb", "1a", 0.4388, 0.9157, 0.168], ["Nb", "1a", 0.5548, 0.4183, 0.6723], ["Nb", "1a", 0.5683, 0.9252, 0.8393], ["Nb", "1a", 0.9235, 0.5463, 0.1698], ["Nb", "1a", 0.9545, 0.0407, 0.3404], ["O", "1a", 0.1089, 0.8654, 0.24], ["O", "1a", 0.1121, 0.3664, 0.2574], ["O", "1a", 0.1695, 0.3224, 0.9149], ["O", "1a", 0.1711, 0.8091, 0.5842], ["O", "1a", 0.2099, 0.6765, 0.092], ["O", "1a", 0.2777, 0.7935, 0.9097], ["O", "1a", 0.2825, 0.2855, 0.5924], ["O", "1a", 0.3323, 0.6362, 0.4154], ["O", "1a", 0.3327, 0.1445, 0.0861], ["O", "1a", 0.3907, 0.0947, 0.7372], ["O", "1a", 0.6041, 0.1006, 0.2565], ["O", "1a", 0.6695, 0.6303, 0.5847], ["O", "1a", 0.7146, 0.8006, 0.0892], ["O", "1a", 0.7229, 0.2871, 0.4062], ["O", "1a", 0.7857, 0.6752, 0.9081], ["O", "1a", 0.793, 0.1547, 0.591], ["O", "1a", 0.8309, 0.8077, 0.4169], ["O", "1a", 0.8319, 0.3232, 0.0864], ["O", "1a", 0.8858, 0.359, 0.7403], ["O", "1a", 0.8959, 0.8645, 0.758], ["N", "1a", 0.2223, 0.1576, 0.4071], ["N", "1a", 0.3734, 0.5933, 0.7561], ["N", "1a", 0.607, 0.6007, 0.2386], ["N", "1a", 0.6656, 0.153, 0.9131]], "relaxed_in": "r²SCAN", "starting_structure": "a calculated one from the Materials Project"}, "values": {"filled_shells": {"Y 4d": {"electrons_per_atom": 1.1, "centre_eV": -3.39, "lower_mark_eV": -5.1, "upper_mark_eV": -1.2}, "Nb 4d": {"electrons_per_atom": 2.6, "centre_eV": -3.92, "lower_mark_eV": -5.4, "upper_mark_eV": -1.3}, "O 2p": {"electrons_per_atom": 4.9, "centre_eV": -3.08, "lower_mark_eV": -5.1, "upper_mark_eV": -1.4}, "N 2p": {"electrons_per_atom": 4.0, "centre_eV": -1.39, "lower_mark_eV": -4.1, "upper_mark_eV": -0.2}}, "shares_within_0.3_eV_of_the_valence_band_top_percent": {"N 2p": 54, "O 2p": 29, "Nb 4d": 11, "Y 4d": 2, "the rest": 3}, "shares_within_0.3_eV_of_the_conduction_band_bottom_percent": {"Nb 4d": 78, "O 2p": 13, "Y 4d": 3, "N 2p": 2, "the rest": 5}, "shares_of_the_highest_filled_state_percent": {"N 2p": 53, "O 2p": 30, "Nb 4d": 13, "Y 4d": 1, "the rest": 3}, "shares_of_the_lowest_empty_state_percent": {"Nb 4d": 79, "O 2p": 11, "N 2p": 4, "Y 4d": 2, "the rest": 4}}, "ground_state": {"method": "r²SCAN", "program": "our DFT code", "energy_above_hull_meV_per_atom": 65, "magnetic_order": "none"}, "notes_on_the_results": {"notes": ["The remaining notes are on the crystal's structure and ground state.", "Another structure of this formula, one from the Materials Project in space group P1 too but with its atoms arranged differently, lies 7 meV per atom below the crystal."]}, "run_times": {"this_property": ["Our DFT code, r²SCAN single point with density of states (36 atoms, 75 k-points, 440-point k-mesh for the density of states): 3.7 min on 16 vCPUs (AMD EPYC)."]}}